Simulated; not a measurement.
{"formula": "VRu", "space_group": "Pm-3m", "property": "surface energy and work function", "of": {"face": "(1 1 1)", "terminations": ["Ru, with V at 0.86 Å beneath it as cut", "V, with Ru at 0.86 Å beneath it as cut"]}, "method": {"name": "r²SCAN on a slab", "program": "dft", "known_error": "In our r²SCAN tests on four faces of Fe and Ni, work functions were 0.25 to 1.0 eV too low, and Fe's mean surface energy matched measurement; other magnets' are untested."}, "notes": ["Those differ slightly, which adds to the error of any difference between the runs, and can by itself fail a check.", "The surface stress is rough: in our test on one face of a metal, it went from 0.8 to 1.9 N/m with the mesh and the thickness.", "The moments are sizes, for each element's outermost atoms, however deep those lie. Each is within a sphere whose radius is about 0.4 of its atom's shortest bond, so a change in that bond at the face changes the value by that alone.", "The cut breaks 38.6 V–Ru (2.60 Å), 19.3 Ru–Ru (3.00 Å) and 19.3 V–V (3.00 Å) bonds per nm², for the two new faces together.", "The slab's two sides differ, so its energy and stress are their means, and any pair of numbers is in the order of the terminations.", "The slab is bare and stoichiometric. A learned potential (PET-OMat) chose its cut and starting positions, from which r²SCAN relaxed it, with its middle held. A reconstruction may have been missed, and no other thickness was tried.", "The remaining notes are on the crystal's structure and ground state.", "A real form can lie above another if it is made at high pressure or temperature. DFT can also misrank two forms, as r²SCAN puts rutile above anatase, and hcp Co above bcc.", "r²SCAN can give a metal moments that are too large, or that the real one lacks, and can choose the wrong order."], "caution": "Some of these results are doubtful; see the notes after them.", "structure": {"cell": {"a": 2.996}, "sites": [["V", "1a", 0, 0, 0], ["Ru", "1b", 0.5, 0.5, 0.5]], "relaxed_in": "r²SCAN", "starting_structure": "a measured one from the Crystallography Open Database", "slab": {"atoms": 14, "thickness_A": 12.1, "surface_cell": {"a": 4.24, "b": 4.24, "gamma": 60.0}}}, "values": {"mean_surface_energy_J_per_m2": 2.79, "work_function_eV": [4.61, 3.93], "mean_tensile_surface_stress_averaged_over_directions_N_per_m": 2.0, "outer_atoms_move_out_from_slab_middle_A": [{"Ru": -0.24}, {"V": -0.18}], "moment_within_spheres_of_topmost_atoms_μB": [{"V": 1.46}, {"V": 1.64}], "their_moment_within_spheres_in_the_crystal_μB": [{"V": 0.93}, {"V": 0.93}]}, "ground_state": {"method": "r²SCAN", "program": "dft", "energy_above_hull_meV_per_atom": 17, "magnetic_order": "ferromagnetic"}, "notes_on_the_results": {"notes": ["The slab was started in the crystal's magnetic order, and no other was tried, but the spins of some V atoms near a face turned over.", "Another cut of this face, which the learned potential puts about as low or lower, wasn't calculated to the end or failed a check.", "The remaining notes are on the crystal's structure and ground state.", "The crystal's relaxation began in space group P4/mmm with 2 atoms in the primitive cell, and ended within 0.03 Å of the higher symmetry of space group Pm-3m.", "Another structure of this formula, one from OQMD in space group Pmma, lies 6 meV per atom below the crystal."]}, "run_times": {"this_property": ["The learned potential PET-OMat, first guess at the structure, which DFT may not use (2 atoms): 7 s on 4 vCPUs (AMD EPYC).", "The learned potential PET-OMat, screening and relaxations of candidate slabs, 3 runs (at most 96 atoms): from 17 s (1 face) to 64 s (7 faces) on 16 vCPUs, summing to 1.8 min.", "r²SCAN relaxation in a fixed cell, 4 runs (spin-polarised, cell with vacuum): from 24 s (10 atoms, 169 k-points, 4 steps) to 4.2 min (28 atoms, 45 k-points, 8 steps) on 16 vCPUs (AMD EPYC), summing to 5.8 min.", "r²SCAN single point, 7 runs (spin-polarised): from 11 s (4 atoms, 3,718 k-points) to 3.8 min (28 atoms, 104 k-points, cell with vacuum) on 16 vCPUs (AMD EPYC), summing to 7.5 min.", "r²SCAN single point, 3 runs (2 atoms, spin-polarised): from 31 s (7,942 k-points) to 49 s (7,657 k-points) on 4 vCPUs (AMD EPYC), summing to 2.0 min.", "r²SCAN relaxation in a fixed cell (14 atoms, 81 k-points, spin-polarised, cell with vacuum, 5 steps): 3.7 min on 16 vCPUs (AMD EPYC).", "Together these used 5.2 vCPU-hours.", "These runs were for 5 cuts of its faces together."]}}